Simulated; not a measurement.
{"title": "HF breaking the Si–N back bond of (*N)(*O)₂SiF, on amorphous Si₂N₂O with 1.7 NH₂, 3.4 OH and 3.4 NH per nm², at site 2", "sort": "cleavage of a back bond", "process": "chemical etching, by neutral molecules or atoms in a vacuum, with no ions, light or solvent", "equation": "(*N)(*O)₂SiF + HF(g) → (*O)₂SiF₂ + *NH", "notation": "A star marks an atom that is bound to the rest of the solid, a dot a dangling bond, and (g) one molecule or atom in the gas.", "surface": "amorphous Si₂N₂O with 1.7 NH₂, 3.4 OH and 3.4 NH per nm². On the reacting Si atom, F took the place of NH₂. The values are those of this slab's site 2 alone, and a glass's other sites can differ widely, even with the same formula.", "molecules": ["HF, hydrogen fluoride"], "series": [{"series": "A molecule breaks one of a surface atom's bonds (the proton's relay: none; the surface: amorphous Si₂N₂O with 1.7 NH₂, 3.4 OH and 3.4 NH per nm²; the site: 2; the bond: to *N (a back bond); the atom's end groups: F; the atom's bonds to the solid: 3)", "what_changes": "the etchant", "here": "HF"}, {"series": "A molecule breaks one of a surface atom's bonds (the etchant: HF; the surface: amorphous Si₂N₂O with 1.7 NH₂, 3.4 OH and 3.4 NH per nm²; the site: 2; the bond: to *N (a back bond); the atom's end groups: F; the atom's bonds to the solid: 3)", "what_changes": "the proton's relay", "here": "none"}, {"series": "A molecule breaks one of a surface atom's bonds (the etchant: HF; the proton's relay: none; the surface: amorphous Si₂N₂O with 1.7 NH₂, 3.4 OH and 3.4 NH per nm²; the site: 2; the atom's end groups: F; the atom's bonds to the solid: 3; the kind of bond: one to the solid)", "what_changes": "the bond", "here": "to *N (a back bond)"}, {"series": "A molecule breaks one of a surface atom's bonds (the etchant: HF; the proton's relay: none; the surface: amorphous Si₂N₂O with 1.7 NH₂, 3.4 OH and 3.4 NH per nm²; the site: 2; the bond: to *N (a back bond); the atom's bonds to the solid: 3)", "what_changes": "the atom's end groups", "here": "F"}, {"series": "A molecule breaks one of a surface atom's bonds (the etchant: HF; the proton's relay: none; the atom's end groups: F; the atom's bonds to the solid: 3; the kind of bond: one to the solid)", "what_changes": "the surface and its site, and where an atom has unlike bonds the one that breaks", "here": "amorphous Si₂N₂O with 1.7 NH₂, 3.4 OH and 3.4 NH per nm²; site 2; (*N)(*O)₂SiF; bond to *N (a back bond)"}, {"series": "A molecule breaks one of a surface atom's bonds (the etchant: HF; the proton's relay: none; the surface: amorphous Si₂N₂O with 1.7 NH₂, 3.4 OH and 3.4 NH per nm²; the site: 2; the atom's end groups at first: F; the kind of bond: one to the solid; the earlier steps' gas: HF)", "what_changes": "the number of earlier steps on that atom, and where an atom has unlike bonds the one that breaks", "here": "0, (*N)(*O)₂SiF, bond to *N (a back bond)"}], "method": {"slab": "The slab was cut from a glass that learned NEP potentials quenched from the melt, and that r²SCAN+rVV10 relaxed to zero stress. Its lower part is held, and the cut bonds there are capped with H. The learned PET-MAD-S 1.6 annealed both the glass and the slab's top, and r²SCAN+rVV10 then chose among several forms. For this record DFT relaxed all but the 43 held atoms of the slab's 113 (Si₃₅N₃₇H₂₂O₁₈F), in a periodic cell of 10.92 by 10.79 Å at 90° (1.18 nm²) that is 25 Å high. The cell's sides and the held atoms' places were set beforehand, with our DFT code, another plane-wave PAW code.", "dft": "Plane-wave PAW DFT in VASP 6.6.1, with a cutoff of 500 eV, the Γ point alone, Gaussian smearing of 0.01 eV and a dipole correction. Each gas is one molecule in a box, at the same cutoff. The PAW datasets are VASP's F_GW_new, H_GW, N_GW_new, O_GW_new and Si, whose projectors are applied in real space on slabs. Structures were converged on r²SCAN+rVV10's own forces, to 0.03 eV/Å unless a doubt says otherwise, by our optimiser, in which a learned potential only chooses the next point. Each energy is then a single point from a fresh start, with its total moment held at a whole number. Where a closed shell on a slab had orbitals that polarise easily, or a narrow gap, a start with opposed moments was tried too, and a triplet if that won, if the gap was narrow or, in r²SCAN+rVV10, if one atom had filled and empty levels close together. A molecule with a small gap was tried at other total moments. Other methods began from r²SCAN+rVV10's moments, and on a slab kept an open shell's total. The lowest state is given, and that search can miss a lower one. The values in HSE06-D3(BJ), rev-vdW-DF2 and RPBE are such single points on r²SCAN+rVV10's structures, and not those methods' own minima or saddles. RPBE has no dispersion term, so can put a state that dispersion binds, as it does a large adsorbed molecule, far too high. Short launches in RPBE start each run, seed its spins, and print the charges of r²SCAN+rVV10's orbitals, which they then hold still. Their energies and forces, of which VASP can warn, aren't used. HSE06's exact exchange is on VASP's coarser grid (PRECFOCK = Fast), which by an estimate puts about 1% of such cases off by 0.02 to 0.05 eV, or over 10% of a small value.", "search": "Paths were searched with the potential PET-MAD (PET-MAD-S 1.6, learned from r²SCAN without spin), with D3(BJ) added. From 1 choice of reacting atoms it relaxed 151 poses with the bonds half made, tried to climb from 2 of them to saddles, and drove the bonds from 42 other starts, and found 36 paths, repeats included. 2 of the lowest paths were then tried in DFT. The record gives one that runs downhill from the gas if there is one, and otherwise the lowest, preferring those without side reactions. Each saddle has a negative curvature in DFT, and was followed down on both sides. A lower path, or another reaction altogether, may exist. Any barrier between the gas and the path's start wasn't searched for in DFT. Beside those counts, a second search from 21 new starts, with another learned potential, offered DFT one further path. The path that is given came from it. The lowest product was also sought by a second search, from new starts. Adsorbed forms were then sought again, by 113 relaxations on PET-MAD, this time also keeping those in which a proton passes to a base. Some began on the nearby NH₂ groups, which was only tried for hydrogen halides. DFT relaxed 1 of the new forms, which gave the adsorbed complex.", "zero_point_terms": "They are harmonic, from the vibrations of 9 atoms at and around the reacting bonds, with all the others held. DFT's are from central differences of 0.03 Å, which soften the turning of an X–H, so that a free H₂'s or HF's reads up to about 200i cm⁻¹. "}, "known_errors": ["Where 17 saddles from the same search were set against experiments, mostly for small molecules on silicon and metals, r²SCAN+rVV10's energy from the gas was off by 0.38 eV on average (70% of their mean size), and too low in 16. Against seven measured activation energies of eliminations from silanes, halodisilanes and germanes in the gas, r²SCAN+rVV10 with zero-point terms was off by 0.18 eV on average (8%), and missed our mark on the changes between like reactions (0.28 eV off, or about 100% of their mean size). On those molecules ωB97M-V (7%) and CCSD(T) (5%) met our marks. The highest step of one atom's removal didn't predict the measured activation energies of eight whole etches of Si and SiO₂, and missed our mark. Three of those, all by halogens or their atoms, had a stage for which no path to a stable product was found, and the other five were off by 0.8 eV on average (about 80%). These checks, and any counts of repeated searches, are from calculations in our DFT code, another code. The quickest 26 of 28 steps that were searched afresh in both codes had the same sort of outcome, though in one a search found only a part of the path. Their r²SCAN+rVV10 barriers and other energies differed by a mean 0.018 eV (under 2%), and by at most 0.05 eV but for two reaction energies (0.13 and 0.28 eV), whose searches probably found different products. The other 2 weren't compared.", "In a random 44 steps with a whole barrier, a harder search from another seed moved that by a mean 0.04 eV (3%), and lowered no highest saddle by over 0.05 eV, but in two it found only a barrier 0.3 or 0.5 eV (5 or 48%) higher. Of eight with a partial or stray path, it lowered one by 1.05 eV (75% of those barriers' mean). Of 11 with no barrier, it gave a saddle in one. ", "Energies are electronic ones, extrapolated to no smearing, with no zero-point, thermal or entropy terms and no spin–orbit coupling. They hold for this slab and coverage, and the slab's size wasn't varied for this case.", "A lower adsorbed form may still lie nearby. "], "doubts": ["This is one patch of 1.2 nm² of one glass, whose sites differ from each other and from other patches'. Its top has tetrahedra that share an edge, which may be unusually reactive."], "reacting_bonds": {"mechanism_searched": "The reacting Si atom gains F, and the N atom from which it parts gains H.", "site_and_mechanism": "directly", "bonds_to_form": ["Si84–F114", "N77–H115"], "bonds_to_break": ["F114–H115", "Si84–N77"]}, "outcome": "Two saddles were found on the path.", "values": [{"quantity": "barrier", "definition": "The energy of saddle 1 less that of the adsorbed complex. It's the path's largest rise from a minimum to a later saddle. The path itself starts 0.22 eV above the latter, and no barrier between those two was calculated.", "eV": {"r²SCAN+rVV10": 1.47, "HSE06-D3(BJ)": 1.57, "rev-vdW-DF2": 1.46, "RPBE": 1.57}, "agreement": "The slab's 3 methods with dispersion span 0.11 eV, or 7% of r²SCAN+rVV10's value.", "zero_point_term_to_add_eV": {"r²SCAN+rVV10": -0.08}}, {"quantity": "saddle's energy from the gas", "definition": "The energy of saddle 1 less that of the reactants apart. It's negative where the saddle lies below the gas's level.", "eV": {"r²SCAN+rVV10": 0.64, "HSE06-D3(BJ)": 0.81, "rev-vdW-DF2": 0.67, "RPBE": 1.09}, "agreement": "The slab's 3 methods with dispersion agree on the sign, and span 0.17 eV, or 27% of r²SCAN+rVV10's value. RPBE, without dispersion, has the same sign as r²SCAN+rVV10.", "zero_point_term_to_add_eV": {"r²SCAN+rVV10": -0.01}}, {"quantity": "reverse barrier", "definition": "The energy of saddle 1 less that of intermediate 1. It's the largest such rise on the way back from the path's end.", "eV": {"r²SCAN+rVV10": 1.49, "HSE06-D3(BJ)": 1.5, "rev-vdW-DF2": 1.39, "RPBE": 1.41}, "agreement": "The slab's 3 methods with dispersion span 0.11 eV, or 7% of r²SCAN+rVV10's value.", "zero_point_term_to_add_eV": {"r²SCAN+rVV10": -0.13}}, {"quantity": "adsorption energy", "definition": "The energy of the adsorbed complex less that of the reactants apart. It's negative where the gas binds, before it reacts. Only places near the reacting sites were searched.", "eV": {"r²SCAN+rVV10": -0.83, "HSE06-D3(BJ)": -0.76, "rev-vdW-DF2": -0.79, "RPBE": -0.48}, "agreement": "The slab's 3 methods with dispersion agree on the sign, and span 0.07 eV, or 8% of r²SCAN+rVV10's value. RPBE, without dispersion, has the same sign as r²SCAN+rVV10.", "zero_point_term_to_add_eV": {"r²SCAN+rVV10": 0.07}}, {"quantity": "reaction energy", "definition": "The energy of the path's end less that of the reactants apart. It's negative where the step releases energy. The product is the minimum in which this path ends, and may not be the lowest.", "eV": {"r²SCAN+rVV10": -0.77, "HSE06-D3(BJ)": -0.59, "rev-vdW-DF2": -0.51, "RPBE": 0.32}, "agreement": "The slab's 3 methods with dispersion agree on the sign, and span 0.26 eV, or 34% of r²SCAN+rVV10's value. RPBE, without dispersion, has the opposite sign to r²SCAN+rVV10.", "zero_point_term_to_add_eV": {"r²SCAN+rVV10": 0.14}}], "rate_constants": {"about": "log₁₀ of rates in s⁻¹ over one saddle at one site, by harmonic transition-state theory. Each takes its method's energies, and r²SCAN+rVV10's quantum vibrations of the atoms that the zero-point terms cover, with those under 50 cm⁻¹ raised to that. The spread is that of the methods with dispersion. It isn't the whole error, since tunnelling, other paths, anharmonic motion and the other atoms' entropy are left out. None is given where a barrier is too low for the theory, or from a molecule that the method binds by under 3kT. They haven't been checked against measurements, and aren't rates of growth or etching.", "tables": [{"of": "From the gas over saddle 1. It's for a free site and an ideal gas at 1 Torr, and holds while adsorbed molecules mostly desorb again. None is given where they would mostly fill the site.", "rates": [{"celsius": 250, "log10_per_second": {"r²SCAN+rVV10": -3.2, "HSE06-D3(BJ)": -4.9, "rev-vdW-DF2": -3.6, "RPBE": -7.6}, "spread_in_decades": 1.7}, {"celsius": 600, "log10_per_second": {"r²SCAN+rVV10": -0.8, "HSE06-D3(BJ)": -1.9, "rev-vdW-DF2": -1.0, "RPBE": -3.4}, "spread_in_decades": 1.1}]}, {"of": "From the adsorbed complex over saddle 1. The molecule can desorb instead, so this doesn't rank gases by how readily they react.", "rates": [{"celsius": 25, "log10_per_second": {"r²SCAN+rVV10": -10.9, "HSE06-D3(BJ)": -12.6, "rev-vdW-DF2": -10.7, "RPBE": -12.6}, "spread_in_decades": 1.9}, {"celsius": 250, "log10_per_second": {"r²SCAN+rVV10": -0.7, "HSE06-D3(BJ)": -1.7, "rev-vdW-DF2": -0.6, "RPBE": -1.7}, "spread_in_decades": 1.1}, {"celsius": 600, "log10_per_second": {"r²SCAN+rVV10": 4.8, "HSE06-D3(BJ)": 4.2, "rev-vdW-DF2": 4.8, "RPBE": 4.2}, "spread_in_decades": 0.6}]}, {"of": "Backwards from intermediate 1 over saddle 1.", "rates": [{"celsius": 25, "log10_per_second": {"r²SCAN+rVV10": -10.2, "HSE06-D3(BJ)": -10.3, "rev-vdW-DF2": -8.6, "RPBE": -8.9}, "spread_in_decades": 1.7}, {"celsius": 250, "log10_per_second": {"r²SCAN+rVV10": -0.2, "HSE06-D3(BJ)": -0.3, "rev-vdW-DF2": 0.7, "RPBE": 0.6}, "spread_in_decades": 1.0}, {"celsius": 600, "log10_per_second": {"r²SCAN+rVV10": 5.2, "HSE06-D3(BJ)": 5.1, "rev-vdW-DF2": 5.7, "RPBE": 5.6}, "spread_in_decades": 0.6}]}]}, "states": {"about": "All of these are r²SCAN+rVV10's, unless a key names another method. An atom's number is its place in the cell, and a bonded neighbour is any atom within about 1.3 times the sum of the covalent radii, which at a saddle can be a mere contact. Energies count from the surface before the step, with any arriving gas far away. An imaginary wavenumber is from DFT's curvature along a direction that the optimiser's model gave, so its size is roughly a lower limit. Stiff vibrations are the harmonic ones above 1300 cm⁻¹, of the atoms around the reacting bonds alone. A slab's gap and edges are those of the whole thin slab at its k-points, surface states and underside included, so they aren't the material's own. Where a molecule has no bound empty level, its LUMO is a state of its box. The dipole is the whole cell's, and is positive where its positive end is on top. Bader's charges are from VASP's smooth valence density, in basins that critic2 found, and in tests lay up to 0.23 e from those of our DFT code (about 6% of Si's, and 10% of H's). ", "in_order": [{"state": "the surface before the step", "is": "a minimum", "lengths_Å": {"Si84–N77": 1.7}, "bonded_neighbours_Å": {"N77": "Si84 1.70, Si64 1.74, Si72 1.78", "Si84": "F113 1.59, O74 1.62, O78 1.62, N77 1.70"}, "bader_charges_e": {"N77": -2.31, "Si84": 3.23}, "gap_eV": {"r²SCAN+rVV10": 4.48, "HSE06-D3(BJ)": 5.28}, "band_edges_from_the_vacuum_eV": {"r²SCAN+rVV10": {"highest_filled": -6.01, "lowest_empty": -1.52}, "HSE06-D3(BJ)": {"highest_filled": -6.67, "lowest_empty": -1.39}}, "dipole_e_Å": -0.38}, {"state": "the arriving gas", "is": "a molecule of HF", "lengths_Å": {"F114–H115": 0.92}, "stiff_vibrations_per_cm": [4055], "bonded_neighbours_Å": {"F114": "H115 0.92", "H115": "F114 0.92"}, "bader_charges_e": {"F114": -0.77, "H115": 0.77}, "homo_lumo_gap_eV": {"r²SCAN+rVV10": 9.72, "HSE06-D3(BJ)": 10.73}}, {"state": "the adsorbed complex", "is": "a minimum off the path, the lowest that was found with the gas whole, which may lie at another site", "energy_eV": -0.83, "lengths_Å": {"F114–H115": 1.01, "H115–N106": 1.5, "F114–H110": 1.73}, "stiff_vibrations_per_cm": [2341], "bonded_neighbours_Å": {"N106": "H107 1.02, H108 1.02, Si76 1.74", "H110": "O109 0.97", "F114": "H115 1.01", "H115": "F114 1.01"}, "bader_charges_e": {"N106": -1.64, "H110": 0.71, "F114": -0.81, "H115": 0.71, "sum over the atoms from the gas": -0.1}, "gap_eV": {"r²SCAN+rVV10": 4.47, "HSE06-D3(BJ)": 5.28}, "dipole_e_Å": -0.44}, {"state": "the path's start", "is": "a minimum", "energy_eV": -0.61, "lengths_Å": {"Si84–F114": 3.49, "N77–H115": 3.28, "F114–H115": 0.95, "Si84–N77": 1.71}, "stiff_vibrations_per_cm": [3333], "bonded_neighbours_Å": {"N77": "Si84 1.71, Si64 1.74, Si72 1.78", "Si84": "F113 1.59, O78 1.62, O74 1.62, N77 1.71", "F114": "H115 0.95", "H115": "F114 0.95"}, "bader_charges_e": {"N77": -2.31, "Si84": 3.23, "F114": -0.81, "H115": 0.76, "sum over the atoms from the gas": -0.05}, "gap_eV": {"r²SCAN+rVV10": 4.49, "HSE06-D3(BJ)": 5.28}, "dipole_e_Å": -0.42}, {"state": "saddle 1", "is": "a saddle", "energy_eV": 0.64, "lengths_Å": {"Si84–F114": 2.04, "N77–H115": 1.29, "F114–H115": 1.17, "Si84–N77": 1.81}, "angles_deg": {"H115–F114–Si84": 72, "N77–Si84–F114": 72, "F114–H115–N77": 135, "Si84–N77–H115": 79}, "imaginary_wavenumber_per_cm": 912, "stiff_vibrations_per_cm": [1696], "bonded_neighbours_Å": {"N77": "H115 1.29, Si64 1.78, Si84 1.81, Si72 1.81", "Si84": "F113 1.60, F114 2.04, O78 1.63, O74 1.64, N77 1.81", "F114": "H115 1.17, Si84 2.04", "H115": "F114 1.17, N77 1.29"}, "bader_charges_e": {"N77": -2.21, "Si84": 3.24, "F114": -0.79, "H115": 0.62, "sum over the atoms from the gas": -0.17}, "gap_eV": {"r²SCAN+rVV10": 4.47, "HSE06-D3(BJ)": 5.27}, "dipole_e_Å": -0.41}, {"state": "intermediate 1", "is": "a minimum", "energy_eV": -0.85, "lengths_Å": {"Si84–F114": 1.6, "N77–H115": 1.03, "F114–H115": 2.22, "Si84–N77": 2.18}, "stiff_vibrations_per_cm": [3350], "bonded_neighbours_Å": {"N77": "H115 1.03, Si64 1.77, Si72 1.82, Si84 2.18", "Si84": "F114 1.60, F113 1.66, O74 1.62, O78 1.65, N77 2.18", "F114": "Si84 1.60", "H115": "N77 1.03"}, "bader_charges_e": {"N77": -2.0, "Si84": 3.26, "F114": -0.85, "H115": 0.49, "sum over the atoms from the gas": -0.36}, "gap_eV": {"r²SCAN+rVV10": 4.47, "HSE06-D3(BJ)": 5.27}, "dipole_e_Å": -0.29}, {"state": "saddle 2", "is": "a saddle", "energy_eV": -0.49, "lengths_Å": {"Si84–F114": 1.58, "N77–H115": 1.0, "F114–H115": 2.86, "Si84–N77": 3.28}, "angles_deg": {"H115–F114–Si84": 60, "N77–Si84–F114": 98, "F114–H115–N77": 166, "Si84–N77–H115": 32}, "stiff_vibrations_per_cm": [3691], "bonded_neighbours_Å": {"N77": "H115 1.00, Si64 1.72, Si72 1.73", "Si84": "F113 1.56, F114 1.58, O74 1.58, O78 1.62", "F114": "Si84 1.58", "H115": "N77 1.00"}, "bader_charges_e": {"N77": -1.98, "Si84": 3.27, "F114": -0.85, "H115": 0.45, "sum over the atoms from the gas": -0.39}, "gap_eV": {"r²SCAN+rVV10": 4.47, "HSE06-D3(BJ)": 5.28}, "dipole_e_Å": -0.37}, {"state": "the path's end", "is": "a minimum", "energy_eV": -0.77, "lengths_Å": {"Si84–F114": 1.58, "N77–H115": 1.0, "F114–H115": 3.58, "Si84–N77": 3.48}, "stiff_vibrations_per_cm": [3664], "bonded_neighbours_Å": {"N77": "H115 1.00, Si64 1.72, Si72 1.74", "Si84": "F113 1.57, F114 1.58, O74 1.60, O78 1.62", "F114": "Si84 1.58", "H115": "N77 1.00"}, "bader_charges_e": {"N77": -2.01, "Si84": 3.27, "F114": -0.85, "H115": 0.48, "sum over the atoms from the gas": -0.37}, "gap_eV": {"r²SCAN+rVV10": 4.46, "HSE06-D3(BJ)": 5.28}, "dipole_e_Å": -0.29}]}, "structures": {"about": "Positions in Å of the reacting groups and the atoms that hold them, with the vacuum along +z. The minima and saddles are r²SCAN+rVV10's. The slab is periodic in its plane, so two bonded atoms may be printed a cell apart.", "the path's start": "Si64 3.66 3.38 13.58; Si72 3.23 1.13 14.41; O74 6.59 1.04 14.68; N77 4.34 2.45 14.88; O78 6.79 3.73 14.87; Si84 5.98 2.40 15.33; F113 6.13 2.28 16.90; F114 5.26 5.41 16.95; H115 4.40 4.99 16.95", "saddle 1": "Si64 3.69 3.35 13.67; Si72 3.23 1.09 14.47; O74 6.59 1.06 14.61; N77 4.38 2.39 15.00; O78 6.95 3.65 14.78; Si84 6.13 2.40 15.44; F113 6.72 1.94 16.85; F114 5.19 3.77 16.61; H115 4.37 3.19 16.01", "saddle 2": "Si64 3.69 3.35 13.65; Si72 3.20 1.06 14.38; O74 6.50 1.09 14.66; N77 4.10 2.40 15.02; O78 6.91 3.79 15.12; Si84 7.37 2.25 15.31; F113 8.83 2.16 14.77; F114 7.44 1.96 16.86; H115 4.90 2.39 15.63", "the path's end": "Si64 3.68 3.36 13.65; Si72 3.23 1.09 14.40; O74 6.60 1.14 14.58; N77 4.17 2.41 15.00; O78 7.02 3.80 15.08; Si84 7.63 2.35 14.68; F113 8.45 2.53 13.35; F114 8.61 1.99 15.87; H115 5.07 2.35 15.43"}, "run_times": ["r²SCAN+rVV10 relaxation in VASP, with the learned potential PET-MAD choosing the steps (113 atoms): 473 s on 16 vCPUs (AMD EPYC).", "r²SCAN+rVV10 single point in VASP, after a rough start in RPBE, 12 runs (113 to 115 atoms): 175 to 973 s each on 32 vCPUs (AMD EPYC, Intel Xeon).", "search for the lowest product with the learned potential PET-MAD and D3(BJ) (115 atoms): 600 s on 16 vCPUs (AMD EPYC).", "search for the step's paths with the learned potential PET-MAD and D3(BJ) (115 atoms): 6,189 s on 16 vCPUs (AMD EPYC).", "starts for a second search with the learned potential PET-MAD and D3(BJ) (115 atoms): 452 s on 8 vCPUs (AMD EPYC).", "searches for saddles and their ends with a learned potential, and not DFT (115 atoms): 43 s on one shared H100.", "single points on a second search's paths with the learned potential PET-MAD and D3(BJ) (115 atoms): 57 s on 4 vCPUs (AMD EPYC).", "r²SCAN+rVV10 relaxation in VASP, with the learned potential PET-MAD choosing the steps, 7 runs (113 to 115 atoms): 249 to 411 s each on 32 vCPUs (AMD EPYC, Intel Xeon).", "r²SCAN+rVV10 relaxation of a molecule in VASP, with the learned potential PET-MAD choosing the steps (2 atoms): 112 s on 8 vCPUs (AMD EPYC).", "r²SCAN+rVV10 single point of a molecule in VASP, after a rough start in RPBE (2 atoms): 94 s on 8 vCPUs (AMD EPYC).", "r²SCAN+rVV10 search for saddles and their ends in VASP, with the learned potential PET-MAD choosing the steps (115 atoms): 5,313 s on 32 vCPUs (AMD EPYC).", "first guesses at the step's saddles with the learned potential PET-MAD and D3(BJ) (115 atoms): 352 s on 16 vCPUs (AMD EPYC).", "relaxations with a learned potential, and not DFT (115 atoms): 66 s on one shared H100.", "checks of the proposed structures with the learned potential PET-MAD and D3(BJ) (115 atoms): 29 s on 8 vCPUs (AMD EPYC).", "rev-vdW-DF2 single point of a molecule in VASP, after a rough start in RPBE (2 atoms): 34 s on 8 vCPUs (AMD EPYC).", "RPBE single point of a molecule in VASP, after a rough start in RPBE (2 atoms): 20 s on 8 vCPUs (AMD EPYC).", "HSE06-D3(BJ) single point of a molecule in VASP, after a rough start in RPBE (2 atoms): 30 s on 8 vCPUs (AMD EPYC).", "rev-vdW-DF2 single point in VASP, after a rough start in RPBE, 7 runs (113 to 115 atoms): 105 to 227 s each on 16 vCPUs (AMD EPYC).", "RPBE single point in VASP, after a rough start in RPBE, 7 runs (113 to 115 atoms): 129 to 231 s each on 16 vCPUs (AMD EPYC, Intel Xeon).", "HSE06-D3(BJ) single point in VASP, after a rough start in RPBE, 7 runs (113 to 115 atoms): 276 to 515 s each on 32 vCPUs (AMD EPYC, Intel Xeon).", "r²SCAN+rVV10 force constants by finite differences in VASP, 7 runs (113 to 115 atoms): 2,142 to 4,059 s each on 32 vCPUs (AMD EPYC).", "r²SCAN+rVV10 force constants by finite differences in VASP (2 atoms): 263 s on 8 vCPUs (AMD EPYC).", "search for adsorbed complexes with the learned potential PET-MAD and D3(BJ) (115 atoms): 541 s on 16 vCPUs (AMD EPYC)."]}